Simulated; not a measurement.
{"formula": "CeMgCu2", "space_group": "P6_3/mmc", "property": "magnetic moments under pressure", "method": {"name": "r²SCAN, from cells of slightly less and more volume with the shape and atoms relaxed, at 0 K", "program": "dft", "known_error": "In our tests of r²SCAN on three strongly magnetic metals, the net moment's fall with pressure was within 12% of the measured one in two of them, but three times too small in YFe₂, and in 29 crystals whose d ln m/d ln V was 1 or more, another meta-GGA found no magnetic order in half, and typically differed by a factor of two in the rest."}, "notes": ["The remaining notes are on the crystal's structure and ground state.", "r²SCAN leaves the 4f electron of trivalent Ce at the Fermi level, which can make an insulator a metal. A partly filled 4f shell has several states in r²SCAN, and a calculation can end in one that is up to 0.1 eV per atom above the lowest.", "r²SCAN can give a metal moments that are too large, or that the real one lacks, and can choose the wrong order."], "caution": "Some of these results are doubtful; see the notes after them.", "structure": {"cell": {"a": 4.613, "c": 8.568}, "sites": [["Ce", "2c", "1/3", "2/3", 0.25], ["Mg", "2a", 0, 0, 0], ["Cu", "4f", "1/3", "2/3", 0.5842]], "relaxed_in": "r²SCAN", "starting_structure": "a calculated one from the Materials Project"}, "values": {"log_moment_slope_with_log_volume": null, "hydrostatic_bulk_modulus_GPa": null}, "ground_state": {"method": "r²SCAN", "program": "dft", "energy_above_hull_meV_per_atom": 19, "magnetic_order": "ferrimagnetic"}, "notes_on_the_results": {"notes": ["Under pressure the energy jumps in a strained cell, as it does where the electrons end in another state, so no slope is given.", "Its elastic constants didn't settle whether the structure is mechanically stable, and these results are for it with its symmetry kept.", "The remaining notes are on the crystal's structure and ground state.", "Learned potentials relaxed some other structures of this formula and put them higher, and DFT didn't calculate them, so one may still be lower.", "A distortion to a lower symmetry shifts atoms by up to 0.01 Å, which is averaged out in the structure that is given."]}, "run_times": {"this_property": ["r²SCAN relaxation in a fixed cell, 4 runs (16 atoms, 384 k-points, spin-polarised): from 16 min to 22 min (both of those: 5 steps) on 16 vCPUs (AMD EPYC), summing to 79 min.", "r²SCAN relaxation in a fixed cell, 2 runs (16 atoms, 384 k-points, spin-polarised): 21 min (3 steps) and 41 min (6 steps) on 32 vCPUs (AMD EPYC).", "Together these used 54 vCPU-hours."]}}